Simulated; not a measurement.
{"material": "amorphous Si₉₂B₈ oxynitride with 89% N", "family": "silicate glasses and oxynitrides", "design": {"base": "Si", "second": "B", "second_percent": 8, "third": null, "third_percent": 0, "fourth": null, "fourth_percent": 0, "nitrogen": 89}, "nominal_atomic_percent": {"B": 3.4, "N": 51.23, "O": 6.33, "Si": 39.04}, "method": "One cell of this glass, which learned potentials quenched from the melt and DFT then relaxed. One cell's values scatter about the glass's. Springs kept the hot anions from pairing. So fast a quench leaves more disorder than a real glass has, and the composition may really crystallise or unmix. VASP then calculated the cells in r²SCAN+rVV10 at one k-point, without spin. A cell counts as relaxed if no force is over 0.15 eV/Å. A learned potential proposes how the ions follow a strain or a field, and directions in which it slides are pinned. That can leave one cell's modulus a fifth too high. The moduli are Voigt's averages, an upper bound. Neighbours are counted within 1.32 times the cation's usual distance to its three nearest anions, and their means are over the cations. The mean bond length averages each kind of bond's median. The formation energy is from the elements' crystals and molecules, whose runs had their own cutoff and k-meshes, with no correction. The electrons' responses are plain r²SCAN's. The spectrum is of independent electrons on a finer mesh, with the empty bands raised by HSE06's shift. Tauc's line is fitted where α is 30,000 to 200,000 per cm, and no gap is given where it ends well below the cells' lowest transitions. The index is at 633 nm, from ε∞ in a finite field, with that spectrum's dispersion.", "check_against_measurements": {"summary": "Against measurements on dense films and bulk glasses of oxides and oxynitrides, this method's mean error, and its root-mean-square error in a change, were: density 1% low and 5% (45 cases); Young's modulus 18% low and 21% (29 cases); index 1% high and 3% (34 cases); dielectric constant κ 3% low and 37% (76 cases); Tauc gap 13% low and 23% (31 cases, and 1 with no value). Over amorphous materials of all sorts, they were 1% high and 2% for 50 bond lengths, and 1% high and 13% for 53 coordination numbers. No formation energy or thermal conductivity was compared.", "properties": {"density": {"bar": "met", "least_change_taken_as_resolved": "12%"}, "Young's modulus": {"bar": "missed, with an error in a change of 21% (23% among films), against a bar of 11% and 64% for predicting no change", "least_change_taken_as_resolved": "26%"}, "refractive index": {"bar": "missed, with an error in a change of 4.1% among films, against a bar of 3.5% and 19% for predicting no change", "least_change_taken_as_resolved": "7%"}, "dielectric constant κ": {"bar": "missed, with an error in a change of 37% (45% among films), against a bar of 15% and 90% for predicting no change", "least_change_taken_as_resolved": "45%"}, "Tauc gap": {"bar": "missed, with an error in a change of 23%, against a bar of 9% and 39% for predicting no change", "least_change_taken_as_resolved": "26%"}, "mean bond length": {"bar": "missed, with an error in a change of 2.7% among films, against a bar of 2% and 22% for predicting no change", "least_change_taken_as_resolved": "4%"}, "mean coordination number": {"bar": "missed, with an error in a change of 13% (15% among films), against a bar of 10% and 69% for predicting no change", "least_change_taken_as_resolved": "17%"}}}, "caution": "Some of these results are doubtful; see the notes after them.", "atoms_in_the_cell": {"B": 4, "N": 52, "O": 6, "Si": 39}, "density_g_per_cm3": 2.912, "youngs_modulus_gpa": 228.731, "mean_coordination": 4.0, "mean_bond_length_angstrom": 1.724, "formation_energy_ev_per_atom": -1.197, "static_dielectric_constant": 8.019, "refractive_index": 1.986, "tauc_gap_ev": 4.287, "bulk_modulus_gpa": 155.033, "shear_modulus_gpa": 91.193, "electronic_dielectric_constant": 3.834, "hse06_gap_between_levels_at_gamma_ev": 3.793, "failures": [], "structure_from_the_learned_potential": {"cubic_cell_side_angstrom": 10.379, "positions_angstrom": {"B": [[8.762, 1.4, 0.173], [0.109, 7.935, 8.426], [8.939, 3.529, 8.18], [1.579, 6.091, 3.716]], "N": [[2.445, 7.195, 3.547], [5.066, 5.939, 3.833], [3.788, 3.002, 3.079], [0.482, 7.952, 7.164], [1.803, 2.32, 9.186], [5.22, 3.118, 9.272], [6.439, 1.357, 7.236], [9.201, 2.053, 7.791], [3.369, 4.887, 5.255], [5.018, 7.45, 1.246], [7.511, 1.638, 9.832], [8.067, 4.507, 0.38], [1.934, 5.05, 2.818], [1.288, 8.869, 5.099], [7.592, 7.654, 10.366], [4.087, 0.54, 8.599], [0.012, 1.148, 5.426], [0.892, 5.922, 4.989], [7.54, 3.933, 8.328], [2.901, 4.793, 8.436], [1.147, 3.371, 6.916], [1.159, 4.056, 0.462], [10.032, 4.34, 8.811], [2.121, 6.833, 0.757], [9.11, 10.37, 0.506], [3.698, 2.472, 7.105], [6.677, 8.828, 5.987], [4.019, 8.358, 4.906], [8.674, 3.728, 3.019], [9.282, 4.427, 5.83], [9.862, 6.087, 0.944], [5.334, 2.905, 5.01], [10.2, 8.175, 9.689], [1.501, 0.812, 1.106], [8.954, 7.272, 5.158], [5.206, 4.948, 6.867], [1.294, 3.166, 4.38], [2.702, 0.775, 3.855], [3.757, 4.399, 0.773], [7.113, 4.908, 5.068], [1.448, 0.469, 7.374], [5.558, 8.38, 8.677], [6.202, 3.258, 1.367], [7.899, 1.959, 4.874], [7.208, 5.992, 2.168], [9.729, 2.423, 0.416], [10.222, 0.877, 3.052], [8.041, 9.594, 8.36], [5.37, 0.488, 4.63], [3.101, 9.249, 2.275], [7.491, 6.609, 7.375], [5.612, 5.738, 9.432]], "O": [[3.036, 8.746, 7.459], [4.119, 1.405, 1.255], [3.371, 8.837, 10.064], [6.488, 8.268, 3.625], [8.492, 9.757, 4.211], [0.321, 8.696, 1.805]], "Si": [[1.653, 9.271, 6.767], [3.619, 4.233, 6.936], [2.691, 1.404, 8.086], [7.462, 4.209, 2.039], [7.83, 1.038, 8.229], [2.618, 8.879, 3.928], [6.953, 8.346, 7.609], [3.377, 8.017, 1.089], [1.344, 3.902, 8.592], [6.512, 5.262, 7.984], [8.232, 5.841, 5.944], [5.871, 7.329, 10.064], [5.44, 4.668, 5.143], [8.249, 3.683, 4.595], [0.281, 7.463, 5.484], [1.046, 2.278, 0.315], [8.193, 6.242, 0.805], [0.048, 10.338, 1.637], [3.722, 6.637, 4.54], [6.867, 3.274, 9.968], [4.063, 9.237, 8.658], [8.624, 9.027, 9.891], [4.535, 3.028, 1.533], [4.247, 1.771, 4.234], [0.288, 1.767, 6.964], [2.934, 0.532, 1.964], [5.448, 9.193, 4.866], [0.499, 7.405, 0.773], [0.555, 4.255, 5.553], [1.078, 1.499, 4.131], [2.67, 3.976, 3.85], [4.29, 4.573, 9.542], [5.037, 1.896, 8.082], [9.809, 4.274, 0.183], [2.262, 5.13, 1.175], [5.896, 6.861, 2.664], [9.101, 0.867, 4.367], [7.815, 8.439, 4.753], [6.388, 1.661, 5.539]]}}, "structure_relaxed_by_dft": {"cubic_cell_side_angstrom": 10.383, "positions_angstrom": {"B": [[8.764, 1.4, 0.179], [0.104, 7.916, 8.432], [8.941, 3.56, 8.166], [1.578, 6.103, 3.71]], "N": [[2.446, 7.205, 3.534], [5.068, 5.942, 3.832], [3.785, 3.003, 3.081], [0.476, 7.952, 7.17], [1.797, 2.316, 9.188], [5.229, 3.122, 9.28], [6.44, 1.362, 7.239], [9.2, 2.07, 7.791], [3.379, 4.89, 5.256], [5.021, 7.451, 1.248], [7.517, 1.635, 9.836], [8.073, 4.502, 0.381], [1.944, 5.054, 2.825], [1.286, 8.874, 5.106], [7.598, 7.655, 10.365], [4.091, 0.535, 8.591], [0.004, 1.167, 5.425], [0.907, 5.924, 4.997], [7.542, 3.954, 8.332], [2.904, 4.792, 8.452], [1.142, 3.37, 6.925], [1.158, 4.048, 0.476], [10.041, 4.36, 8.811], [2.125, 6.827, 0.752], [9.116, 10.373, 0.508], [3.7, 2.482, 7.117], [6.684, 8.836, 5.991], [4.021, 8.361, 4.905], [8.688, 3.715, 3.027], [9.289, 4.441, 5.832], [9.865, 6.085, 0.947], [5.328, 2.899, 5.002], [10.207, 8.179, 9.694], [1.504, 0.807, 1.102], [8.955, 7.276, 5.146], [5.201, 4.965, 6.867], [1.306, 3.161, 4.399], [2.703, 0.769, 3.848], [3.76, 4.396, 0.778], [7.105, 4.893, 5.081], [1.443, 0.468, 7.378], [5.563, 8.386, 8.684], [6.207, 3.261, 1.371], [7.899, 1.962, 4.88], [7.222, 5.989, 2.176], [9.732, 2.422, 0.426], [10.228, 0.865, 3.053], [8.056, 9.601, 8.357], [5.373, 0.485, 4.628], [3.106, 9.252, 2.274], [7.484, 6.621, 7.365], [5.613, 5.746, 9.435]], "O": [[3.038, 8.746, 7.459], [4.133, 1.401, 1.266], [3.359, 8.836, 10.067], [6.489, 8.263, 3.629], [8.483, 9.772, 4.205], [0.317, 8.693, 1.805]], "Si": [[1.65, 9.272, 6.772], [3.616, 4.248, 6.947], [2.69, 1.401, 8.089], [7.476, 4.201, 2.046], [7.836, 1.044, 8.228], [2.614, 8.887, 3.93], [6.96, 8.351, 7.615], [3.377, 8.018, 1.093], [1.347, 3.904, 8.599], [6.506, 5.272, 7.979], [8.227, 5.849, 5.937], [5.872, 7.333, 10.07], [5.424, 4.668, 5.141], [8.252, 3.683, 4.604], [0.282, 7.465, 5.485], [1.042, 2.272, 0.312], [8.196, 6.24, 0.807], [0.052, 10.339, 1.633], [3.725, 6.646, 4.533], [6.877, 3.275, 9.973], [4.062, 9.233, 8.665], [8.63, 9.03, 9.893], [4.54, 3.03, 1.541], [4.248, 1.762, 4.225], [0.283, 1.773, 6.968], [2.939, 0.525, 1.96], [5.447, 9.197, 4.879], [0.503, 7.403, 0.773], [0.56, 4.26, 5.562], [1.08, 1.498, 4.129], [2.67, 3.974, 3.851], [4.298, 4.577, 9.555], [5.035, 1.899, 8.087], [9.816, 4.283, 0.186], [2.264, 5.126, 1.182], [5.904, 6.859, 2.661], [9.102, 0.875, 4.361], [7.817, 8.45, 4.753], [6.385, 1.66, 5.539]]}}, "notes_on_the_results": {"known_limit": "Over the 6 cells of amorphous Si₉₂B₈ oxynitride with 89% N, 2 of the 20 B atoms have only two neighbours. The learned potential's fast quench often leaves such atoms, so boron's coordination here, and the properties that depend on it, needn't be a real glass's."}, "run_times": ["melt and quench on the learned potential PET-MAD-S 1.6 (with VASP's single points, to correct its pressure), 6 runs (97 to 101 atoms): 5,475 to 8,568 s each on 4 vCPUs (AMD EPYC).", "r²SCAN+rVV10 relaxation in VASP, 6 runs (97 to 101 atoms): 174 to 308 s each on 16 vCPUs (AMD EPYC, Intel Xeon).", "r²SCAN response to a field in VASP, 4 runs (97 to 101 atoms): 347 to 1,244 s each on 16 vCPUs (AMD EPYC, Intel Xeon).", "r²SCAN+rVV10 force constants in VASP, 4 runs (97 to 101 atoms): 292 to 505 s each on 16 vCPUs (AMD EPYC, Intel Xeon).", "r²SCAN+rVV10 elastic constants in VASP, 6 runs (97 to 101 atoms): 478 to 1,471 s each on 16 vCPUs (AMD EPYC, Intel Xeon).", "HSE06 levels in VASP, 4 runs (97 to 101 atoms): 94 to 135 s each on 16 vCPUs (AMD EPYC, Intel Xeon).", "r²SCAN optical spectrum in VASP, 4 runs (97 to 101 atoms): 189 to 617 s each on 16 vCPUs (AMD EPYC)."]}